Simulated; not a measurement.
{"formula": "Cs3Pb2Br9", "space_group": "P-3m1", "property": "orbital make-up of the electronic states", "method": {"name": "r²SCAN+rVV10, with Löwdin's projections of the states", "program": "our DFT code", "known_error": "In our tests on 61 crystals, our DFT code and VASP agreed within 0.05 eV on a centre and 1 point on a share nine times in ten, but another choice of orbitals often changes a share by 10 to 60% of itself, and typically moves a centre by 0.1 eV, or by 0.3 for an early metal's d and 0.7 for a metal's p."}, "notes": ["Our DFT code projects the states on free atoms' orbitals, made orthogonal by Löwdin's method, and our own script averages over energy, so counts and shares are approximate.", "A shell's centre is the mean energy of the middle 80% of its filled states, over all its element's atoms, and its marks are the means around their 10% and 90% points. Its count includes its share of the bonds, so a formally empty shell has one too.", "Energies are from the Fermi level, and states are counted down to −17 eV. A shell may have gaps between its marks, so its centre is a mean and needn't be a level. Weight in a distant band can pull a mark far out, and the centre too.", "Densities of states are of both spins, and are converged to about 5%, except beside narrow peaks and in dips. Those at the Fermi level are averaged over about 0.1 eV, so beside a steep edge they take in its tail.", "The empty d shell of Cs isn't projected on, though those of Ca, Sr and Ba are. So the other atoms' figures take in part of that weight, and can read up to about a fifth higher than they would beside one of those three.", "The rest of the states lies in shells that aren't named, such as most elements' outer s, or in no orbital, as between the atoms. Most metals' empty p shells aren't projected on, so their neighbours' counts and shares take in part of that weight.", "These states are calculated without spin–orbit coupling, which would split Br 4p, Cs 5p and Pb 6p."], "caution": "The crystal's structure or ground state is in some doubt; see the notes after the results.", "structure": {"cell": {"a": 7.831, "c": 9.661}, "sites": [["Cs", "1a", 0, 0, 0], ["Cs", "2d", "1/3", "2/3", 0.3413], ["Pb", "2d", "1/3", "2/3", 0.8112], ["Br", "3e", 0.5, 0, 0], ["Br", "6i", 0.1627, 0.8373, 0.6612]], "relaxed_in": "r²SCAN+rVV10", "starting_structure": "a calculated one from the Alexandria database"}, "values": {"filled_shells": {"Cs 5p": {"electrons_per_atom": 6.0, "centre_eV": -7.55, "lower_mark_eV": -7.6, "upper_mark_eV": -7.5}, "Pb 6s": {"electrons_per_atom": 1.7, "centre_eV": -7.62, "lower_mark_eV": -11.1, "upper_mark_eV": -2.3}, "Pb 6p": {"electrons_per_atom": 1.7, "centre_eV": null, "lower_mark_eV": null, "upper_mark_eV": -2.3}, "Br 4p": {"electrons_per_atom": 5.4, "centre_eV": -2.09, "lower_mark_eV": -3.7, "upper_mark_eV": -1.2}}, "states_at_the_fermi_level_per_eV_per_atom": 0.086, "mean_states_per_eV_per_atom_in_ranges_from_the_fermi_level": {"−1.5 to 0 eV": 0.55, "−0.3 to 0 eV": 0.12, "0 to 0.3 eV": 0.33, "0 to 1.5 eV": 0.095}, "shares_at_the_fermi_level_percent": {"Br 4p": 70, "Pb 6s": 25, "Pb 6p": 3, "the rest": 2}, "states_at_the_fermi_level_per_eV_per_atom_of_its_element": {"Pb 6s": 0.15, "Pb 6p": 0.018, "Br 4p": 0.094}}, "ground_state": {"method": "r²SCAN+rVV10", "program": "our DFT code", "energy_above_hull_meV_per_atom": 25, "magnetic_order": "none"}, "notes_on_the_results": {"notes": ["Part of Pb 6p lies far down, among the s bands, which pull its lower mark down to −14.6 eV, and can pull its centre too, which comes out at −5.44 eV, so neither is given as a value.", "Within 1.5 eV of the Fermi level the density of states, per eV and atom and averaged over about 0.1 eV, is highest (2.11) at the lower end of that range. Within 1.5 eV of the Fermi level it is lowest (0.000) at the upper end of that range.", "The remaining notes are on the crystal's structure and ground state.", "The ground state's bands, in r²SCAN+rVV10, touch or overlap only slightly, and that functional can close a real gap."]}, "run_times": {"this_property": ["Our DFT code, r²SCAN+rVV10 single point with density of states (14 atoms, 144 k-points, 700-point k-mesh for the density of states): 65 s on 16 vCPUs (Intel Xeon)."]}}